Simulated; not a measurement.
{"formula": "MgZrN2", "space_group": "I4_1/amd", "property": "large polarons", "method": {"name": "r²SCAN, by Fröhlich's model and Feynman's solution of it, from the band masses, the Born charges and the vibrations at Γ", "program": "dft", "known_error": "In our tests on six simple semiconductors and halides, the electrons' coupling lay within 20% of the value that follows from measurements in five (listed by Devreese, arXiv:cond-mat/0004497) and was half of it in CuCl (whose measured phonon we took from memory), and holes, edges of d or f bands and compounds of Pb, Bi or Po weren't tested."}, "notes": ["Masses are in electron masses, at the polar phonons' energy from each band edge, and α is the Fröhlich coupling. The model leaves out short-range forces, which can trap a carrier whatever its α."], "caution": "Some of these results are doubtful; see the notes after them.", "values": {"electron_frohlich_coupling": 0.797, "electron_polaron_binding_meV": 65, "electron_polaron_mass_m_e": 0.34, "hole_frohlich_coupling": 1.13, "hole_polaron_binding_meV": 93, "hole_polaron_mass_m_e": 0.83, "mean_longitudinal_polar_phonon_meV": 81}, "structure": {"origin_choice": 2, "cell": {"a": 4.457, "c": 9.209}, "sites": [["Mg", "4a", 0, 0.75, 0.125], ["Zr", "4b", 0, 0.25, 0.375], ["N", "8e", 0, 0.25, 0.1347]], "relaxed_in": "r²SCAN", "starting_structure": "a calculated one from the Materials Project"}, "ground_state": {"method": "r²SCAN", "program": "dft", "energy_above_hull_meV_per_atom": 0, "magnetic_order": "none"}, "notes_on_the_results": {"notes": ["ε∞ is 8.04 and ε₀ is 51.2, and 1/ε∞ − 1/ε₀, as a mean over directions, is 0.105. The longitudinal polar modes that screen most lie at about 85 meV.", "Electrons, at Γ: the conductivity mass is 0.29, and α uses ⟨√m⟩² = 0.34. Summed over the polar modes, α is 0.80, and with a mean phonon of 81 meV the length √(ħ/2mω) is 11.8 Å. The polaron is bound by 65.1 meV, and its mass is 0.34. With the band's anisotropy, the coupling is taken to add to the polaron's mass as α = 0.94 would in a round band. By direction and band, the masses run from about 0.21 to 1.3 or more, so one mass stands for them only roughly.", "Holes, at Γ: the conductivity mass is 0.68, and α uses ⟨√m⟩² = 0.69, over 3 bands. Summed over the polar modes, α is 1.13, and with a mean phonon of 81 meV the length √(ħ/2mω) is 8.3 Å. The polaron is bound by 93.3 meV, and its mass is 0.83. By direction and band, the masses run from about 0.21 to 1.4 or more, so one mass stands for them only roughly.", "With so narrow a calculated gap, ε∞ and a light band's mass can be far off, and the polarons' values with them.", "The remaining notes are on the crystal's structure and ground state.", "At its size, the gap in r²SCAN is typically 20 to 40% too narrow, by our tests, and can be under half the real one."]}, "run_times": {"this_property": ["r²SCAN DFPT Γ-point phonons, permittivity and Born charges with their ground state (8 atoms, 245 k-points, 480-point k-mesh for the field's response in a reduced basis): 96 s on 16 vCPUs (AMD EPYC).", "r²SCAN single point with band energies (8 atoms, 5×5×5 k-mesh, bands at 49 k-points): 4 s on 4 vCPUs (Intel Xeon).", "Together these used 26 vCPU-minutes."]}}